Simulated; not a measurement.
{"material": "amorphous SiO₂/largely crystalline HfO₂ with an oxide layer of 75% Sn and 25% Lu", "family": "dipole layers between amorphous silica and largely crystalline hafnia", "design": {"dopant": "Lu", "codopant": "Sn", "share": 75}, "added_cations_1e14_per_cm2": {"Lu": 1.81, "Sn": 5.44}, "method": "Learned potentials made this structure. NEP89 quenched the two films, and PET-MAD relaxed them, and then, with every mass set to 25 u, melted the middle of the stack at 5000 K, held it at 3200 K for 4.5 ps, cooled it to 1400 K in 9 ps and then to 100 K, and relaxed it. r²SCAN at 500 eV (PAW, Γ point, dipole correction) then relaxed it for up to 12 steps, towards 0.12 eV/Å. Atoms tagged 0 stayed where the potentials put them, and those tagged 2 moved as one body. The undoped stacks' and crystalline oxides' values were calculated beforehand in the DFT code, with the same PAW files. A threshold shift is the vacuum step of a blank, which is the same stack with a layer of HfO₂, less this stack's.", "check_against_measurements": "This method missed its check: for six elements, differences between mean shifts were 0.32 V off, where 0.25 was allowed and predicting no change gives 0.44. That supports a large change's direction, and not its size. The other quantities are unchecked. No measured shift was compared for Lu. No measured shift was compared for Sn.", "limits": "There is no silicon channel, gate metal or fixed charge, and the layer was put at the interface by hand. The potentials have no explicit long-range electrostatics. PET-MAD's energies favour large dipoles more than r²SCAN's do, so it probably exaggerates differences between layers. The slab's free faces can set its gap. The melt's height is fixed by an assumed volume for each oxide, which the added thickness mostly repeats.", "note": "This is one small glass. Its step scatters from glass to glass by 0.6 to 1.2 V, depending on the layer, so only the mean of many is a prediction. A state's shares are as the DFT code divides it among the atoms, and another division would give other shares.", "zero_of_the_shifts": "The blank only adds HfO₂ to HfO₂, which should shift nothing, yet its vacuum step lies 0.26 ± 0.05 V from that of the stack with no layer, for an unknown cause. So the zero of these shifts is unsure by about that much, and those from the blank were mostly more negative than the measured ones. This layer's mean shift is negative from the blank and positive from the stack with no layer, so the calculation doesn't show which way it moves a threshold.", "threshold_shift_of_all_cells_V": {"mean": -0.09, "standard_error": 0.071, "cells": 122, "mean_from_the_stack_with_no_layer": 0.162}, "r2SCAN": {"vacuum_step_hafnia_less_silica_eV": -1.238, "slab_gap_eV": 1.742, "highest_filled_state_shares": {"Si": 0.0, "O": 0.93, "Hf": 0.02, "Sn": 0.01, "Lu": 0.04}, "lowest_empty_state_shares": {"Si": 0.02, "O": 0.53, "Hf": 0.01, "Sn": 0.43, "Lu": 0.0}, "threshold_shift_V": -0.363, "largest_force_left_eV_per_angstrom": 0.159, "dopants": {"Lu": {"effective_coordination_number": 5.57, "oxygen_bond_angstrom": 2.196, "share_of_its_oxygens_on_Si": 0.25, "share_of_its_oxygens_on_Hf": 0.83}, "Sn": {"effective_coordination_number": 4.78, "oxygen_bond_angstrom": 2.017, "share_of_its_oxygens_on_Si": 0.2, "share_of_its_oxygens_on_Hf": 0.8}}, "Si_O_Si_bridges": 44, "oxygens_on_one_Si": 8, "O_O_bonds": 0}, "structure_from_the_learned_potentials": {"cell_angstrom": [10.5, 10.5, 29.0], "elements": "Si Si Si Si O Si O O O O O O O O Si O Si O O O O Si Si O Si O Si Si O Si O Si O O Si O O Si Si O Si O O O Si O Si O O O O O O O O Si O O O Si O O O O O O Si O O O Si O O O O Hf Hf Hf O O Hf O Hf O Hf O O Hf O O Hf Hf O O Hf Hf O O Hf Hf O O O O Hf O O Hf O Hf O O Hf O O O O O O O Hf O O O O Hf Hf O O O O O Hf Hf O O O O O O O O Hf Hf O Sn O Lu Sn O Sn O O O Sn Sn Lu O O O O O O O O Sn O", "tags": "10110101010010101001100110010000001010010001110011011111001011010101111012222222211112211112212111111122111221212121221211121121221112221212222211111111111111111111111", "positions_angstrom": [[1.136, 6.898, 15.984], [0.029, 0.477, 6.159], [4.435, 1.203, 10.966], [1.497, 1.052, 9.848], [0.359, 4.674, 5.52], [9.508, 2.567, 10.907], [9.82, 3.483, 7.542], [8.945, 1.279, 11.665], [0.684, 6.24, 7.73], [0.838, 5.302, 16.071], [0.181, 1.954, 5.508], [3.672, 9.9, 7.812], [10.211, 7.613, 9.935], [10.15, 7.222, 5.531], [4.549, 3.862, 9.477], [7.643, 7.976, 5.609], [10.292, 6.21, 9.08], [6.54, 6.491, 7.407], [8.519, 3.264, 5.239], [5.034, 10.475, 10.031], [1.397, 8.207, 11.996], [5.299, 6.483, 8.419], [2.772, 0.63, 7.21], [10.405, 9.906, 16.081], [8.43, 10.228, 11.496], [7.267, 3.893, 7.462], [9.726, 9.904, 8.68], [3.146, 4.976, 11.815], [4.418, 3.445, 7.911], [9.18, 8.419, 6.036], [9.658, 9.838, 5.36], [4.358, 3.107, 6.34], [4.987, 6.878, 5.328], [2.139, 1.494, 8.438], [0.211, 5.016, 11.726], [1.559, 10.446, 6.368], [7.73, 7.455, 14.46], [0.732, 6.16, 6.1], [6.57, 6.749, 5.819], [5.256, 8.006, 8.991], [3.713, 6.039, 5.991], [9.44, 8.628, 7.655], [3.912, 6.239, 7.595], [5.07, 2.531, 10.209], [4.289, 9.293, 9.229], [3.426, 6.55, 11.587], [8.556, 4.02, 8.416], [9.779, 0.637, 7.604], [4.859, 1.254, 12.477], [10.016, 6.416, 12.235], [2.232, 6.563, 5.598], [0.456, 2.191, 10.304], [5.464, 5.247, 9.467], [7.227, 10.127, 12.522], [8.493, 3.113, 9.749], [10.405, 7.861, 11.554], [7.074, 5.351, 5.168], [8.817, 5.601, 8.739], [9.703, 3.781, 11.977], [9.993, 3.36, 5.931], [0.477, 5.182, 10.125], [2.768, 1.028, 10.852], [3.708, 4.437, 5.643], [0.63, 10.165, 9.546], [3.584, 1.677, 6.251], [4.165, 4.338, 12.854], [7.146, 3.866, 5.837], [3.229, 4.28, 10.332], [3.114, 8.734, 10.191], [8.547, 9.972, 9.839], [2.98, 8.092, 11.673], [5.812, 2.971, 5.607], [3.912, 3.677, 15.95], [0.733, 6.573, 23.779], [7.736, 6.573, 23.772], [4.236, 10.454, 22.301], [5.985, 2.619, 23.402], [7.735, 10.456, 22.303], [5.985, 4.089, 22.009], [9.488, 6.618, 21.816], [9.484, 2.618, 23.408], [1.628, 7.495, 17.427], [8.922, 9.124, 14.927], [4.277, 2.714, 19.913], [7.754, 9.324, 18.587], [5.986, 6.617, 21.816], [9.486, 4.089, 22.017], [0.637, 3.999, 17.618], [2.332, 0.128, 14.967], [4.195, 5.517, 20.248], [4.418, 9.42, 18.213], [7.736, 5.204, 22.298], [7.731, 3.766, 23.829], [0.724, 5.439, 20.273], [0.736, 5.206, 22.304], [7.652, 4.324, 18.191], [7.611, 5.427, 20.001], [9.328, 0.405, 18.147], [3.134, 1.686, 15.933], [2.567, 1.362, 19.613], [7.883, 2.762, 19.728], [3.991, 7.895, 19.412], [2.482, 1.37, 21.819], [2.484, 9.342, 22.018], [9.548, 1.624, 19.743], [0.768, 0.238, 20.14], [10.149, 7.428, 15.404], [0.733, 10.456, 22.304], [5.987, 1.366, 21.818], [5.869, 6.714, 19.699], [2.482, 6.62, 21.82], [6.048, 0.114, 18.308], [4.235, 5.205, 22.3], [4.876, 1.013, 15.449], [4.237, 6.571, 23.774], [6.142, 7.989, 18.068], [9.484, 9.341, 22.012], [4.236, 3.764, 23.827], [9.352, 8.147, 18.238], [5.986, 9.338, 22.012], [6.068, 1.648, 19.652], [4.218, 0.149, 20.121], [7.633, 5.735, 16.56], [0.735, 1.324, 23.779], [9.12, 3.032, 17.25], [9.552, 6.76, 19.7], [2.485, 2.618, 23.404], [2.629, 10.356, 18.032], [7.734, 9.015, 23.829], [0.732, 9.016, 23.83], [0.817, 7.892, 19.866], [2.463, 4.925, 18.286], [2.347, 6.538, 19.625], [2.484, 7.868, 23.406], [4.236, 9.013, 23.828], [0.735, 3.766, 23.832], [5.089, 6.322, 15.056], [7.735, 1.323, 23.778], [7.641, 7.941, 20.064], [4.234, 1.322, 23.773], [2.485, 4.091, 22.015], [9.485, 1.369, 21.822], [5.986, 7.867, 23.402], [9.484, 7.867, 23.402], [8.47, 0.709, 14.841], [5.127, 4.436, 14.566], [3.048, 2.291, 17.849], [6.357, 1.211, 13.925], [9.719, 1.33, 16.268], [2.198, 7.339, 14.846], [8.893, 5.702, 14.856], [1.638, 4.772, 12.407], [0.732, 2.643, 19.247], [3.813, 8.845, 12.83], [6.398, 7.388, 16.079], [3.288, 8.963, 14.718], [0.655, 9.308, 18.213], [5.694, 5.387, 18.148], [6.067, 2.924, 18.01], [6.641, 3.288, 14.279], [9.624, 5.204, 18.342], [4.606, 8.742, 16.202], [0.941, 2.385, 16.228], [7.608, 9.097, 16.394], [9.488, 9.071, 12.137], [4.251, 3.939, 18.194], [7.793, 0.214, 20.204]]}, "structure_after_r2SCAN": {"cell_angstrom": [10.5, 10.5, 29.0], "elements": "Si Si Si Si O Si O O O O O O O O Si O Si O O O O Si Si O Si O Si Si O Si O Si O O Si O O Si Si O Si O O O Si O Si O O O O O O O O Si O O O Si O O O O O O Si O O O Si O O O O Hf Hf Hf O O Hf O Hf O Hf O O Hf O O Hf Hf O O Hf Hf O O Hf Hf O O O O Hf O O Hf O Hf O O Hf O O O O O O O Hf O O O O Hf Hf O O O O O Hf Hf O O O O O O O O Hf Hf O Sn O Lu Sn O Sn O O O Sn Sn Lu O O O O O O O O Sn O", "tags": "10110101010010101001100110010000001010010001110011011111001011010101111012222222211112211112212111111122111221212121221211121121221112221212222211111111111111111111111", "positions_angstrom": [[1.056, 7.064, 15.444], [0.029, 0.477, 6.159], [4.416, 1.169, 10.922], [1.491, 1.05, 9.844], [0.359, 4.674, 5.52], [9.494, 2.555, 10.9], [9.82, 3.483, 7.542], [8.889, 1.245, 11.596], [0.684, 6.24, 7.73], [0.371, 5.498, 15.396], [0.181, 1.954, 5.508], [3.672, 9.9, 7.812], [10.179, 7.565, 9.957], [10.15, 7.222, 5.531], [4.533, 3.851, 9.451], [7.643, 7.976, 5.609], [10.291, 6.186, 9.068], [6.54, 6.491, 7.407], [8.519, 3.264, 5.239], [5.017, 10.428, 10.02], [1.42, 8.203, 11.902], [5.299, 6.483, 8.419], [2.772, 0.63, 7.21], [10.297, 10.089, 15.499], [8.442, 10.191, 11.432], [7.267, 3.893, 7.462], [9.726, 9.904, 8.68], [3.121, 4.914, 11.639], [4.418, 3.445, 7.911], [9.18, 8.419, 6.036], [9.658, 9.838, 5.36], [4.358, 3.107, 6.34], [4.987, 6.878, 5.328], [2.139, 1.494, 8.438], [0.234, 4.956, 11.724], [1.559, 10.446, 6.368], [7.762, 7.389, 13.974], [0.732, 6.16, 6.1], [6.57, 6.749, 5.819], [5.293, 8.001, 8.999], [3.713, 6.039, 5.991], [9.44, 8.628, 7.655], [3.912, 6.239, 7.595], [5.029, 2.514, 10.199], [4.291, 9.264, 9.178], [3.364, 6.487, 11.417], [8.556, 4.02, 8.416], [9.779, 0.637, 7.604], [4.881, 1.162, 12.422], [10.063, 6.363, 12.306], [2.232, 6.563, 5.598], [0.452, 2.186, 10.328], [5.444, 5.24, 9.476], [7.361, 9.972, 12.596], [8.488, 3.128, 9.761], [10.431, 7.803, 11.548], [7.074, 5.351, 5.168], [8.817, 5.601, 8.739], [9.706, 3.742, 12.012], [9.993, 3.36, 5.931], [0.455, 5.155, 10.133], [2.754, 0.988, 10.85], [3.708, 4.437, 5.643], [0.598, 10.17, 9.572], [3.584, 1.677, 6.251], [4.254, 4.228, 12.509], [7.146, 3.866, 5.837], [3.122, 4.238, 10.157], [3.032, 8.652, 9.982], [8.515, 9.912, 9.814], [2.974, 8.033, 11.464], [5.812, 2.971, 5.607], [3.719, 3.764, 15.475], [0.491, 6.46, 23.153], [7.495, 6.46, 23.146], [3.994, 10.341, 21.675], [5.744, 2.506, 22.776], [7.494, 10.343, 21.677], [5.744, 3.976, 21.383], [9.246, 6.505, 21.19], [9.243, 2.505, 22.782], [1.457, 7.498, 16.943], [8.777, 9.364, 14.3], [4.034, 2.63, 19.456], [7.53, 9.334, 17.946], [5.745, 6.504, 21.19], [9.244, 3.976, 21.392], [0.414, 4.097, 17.378], [2.097, 0.406, 14.286], [3.96, 5.393, 19.556], [4.186, 9.423, 17.626], [7.494, 5.091, 21.673], [7.49, 3.653, 23.203], [0.498, 5.325, 19.525], [0.494, 5.093, 21.678], [7.388, 4.237, 17.693], [7.385, 5.378, 19.414], [9.088, 0.394, 17.557], [2.889, 1.879, 15.473], [2.342, 1.305, 19.06], [7.614, 2.724, 19.196], [3.812, 7.846, 18.814], [2.24, 1.257, 21.193], [2.243, 9.229, 21.392], [9.265, 1.574, 19.181], [0.517, 0.187, 19.502], [10.129, 7.758, 14.893], [0.492, 10.343, 21.678], [5.746, 1.253, 21.193], [5.668, 6.708, 19.082], [2.24, 6.507, 21.195], [5.823, 0.08, 17.726], [3.994, 5.092, 21.674], [4.581, 0.98, 15.312], [3.996, 6.458, 23.148], [5.958, 7.976, 17.426], [9.243, 9.228, 21.387], [3.995, 3.651, 23.201], [9.114, 8.138, 17.55], [5.745, 9.225, 21.386], [5.806, 1.578, 19.102], [3.984, 0.072, 19.492], [7.389, 5.665, 15.945], [0.493, 1.211, 23.153], [8.929, 3.054, 16.848], [9.284, 6.796, 19.101], [2.244, 2.505, 22.778], [2.394, 10.368, 17.414], [7.492, 8.902, 23.203], [0.491, 8.903, 23.204], [0.541, 7.878, 19.301], [2.245, 5.031, 17.6], [2.098, 6.583, 19.023], [2.242, 7.756, 22.78], [3.994, 8.9, 23.202], [0.494, 3.653, 23.206], [4.988, 6.372, 14.423], [7.494, 1.21, 23.152], [7.427, 7.915, 19.423], [3.993, 1.209, 23.147], [2.244, 3.978, 21.389], [9.243, 1.256, 21.196], [5.744, 7.754, 22.776], [9.243, 7.754, 22.776], [8.38, 0.922, 14.441], [5.108, 4.45, 14.252], [2.773, 2.401, 17.409], [6.219, 1.183, 13.981], [9.653, 1.478, 15.807], [2.182, 7.487, 14.407], [8.976, 6.105, 14.902], [1.672, 4.686, 12.369], [0.465, 2.632, 18.758], [3.886, 8.858, 12.496], [6.169, 7.515, 15.433], [3.098, 9.267, 14.233], [0.403, 9.36, 17.659], [5.516, 5.383, 17.533], [5.776, 2.918, 17.527], [6.59, 3.24, 14.206], [9.327, 5.346, 17.66], [4.411, 8.779, 15.633], [0.77, 2.63, 15.803], [7.322, 9.224, 15.685], [9.545, 9.061, 12.111], [4.015, 3.998, 17.85], [7.57, 0.156, 19.582]]}, "run_times": ["melt and quench of 2 cells with the learned potential PET-MAD, 64 runs (167 atoms): 2,305 to 6,877 s each on 4 vCPUs (AMD EPYC, Intel Xeon).", "r²SCAN relaxation, 128 runs (167 atoms): 154 to 1,148 s each on 16 vCPUs (AMD EPYC, Intel Xeon).", "HSE06 single point, 4 runs (167 atoms): 559 to 958 s each on 16 vCPUs (AMD EPYC, Intel Xeon)."]}